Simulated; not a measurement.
{"formula": "Sb2Te3", "space_group": "R-3m", "property": "phonon spectrum", "method": {"name": "harmonic phonons by finite displacements in r²SCAN+rVV10", "program": "The DFT code for the forces and phonopy 4.13 for the interpolation, with our own scripts for the force constants and sums", "known_error": "In our tests of r²SCAN on insulators without moments, the highest optical frequency at Γ, without any longitudinal shift, was typically 1.3% from the measured one (91 crystals) and the entropy at 298 K 1.2% (62), with nine in ten within about 6 and 4%, but one soft polar mode was 30% too low."}, "notes": ["The force constants are from frozen waves at 4 distinct wavevectors, on a superlattice that is at least 8 Å across. The softest waves were calculated again with more k-points.", "The band gap in r²SCAN+rVV10 is too small for Born charges, so the LO–TO splitting is left out near Γ, and the top of each band of modes may be too low. So may the highest frequency, and any gap between the bands may be too wide or not be real.", "The sums over the modes are given whether or not the crystal survives to each temperature, and leave out anharmonicity and thermal expansion.", "Its gap is so narrow that its electrons were smeared as a metal's are.", "An instability between the calculated wavevectors could be missed, as could a weak one to a uniform strain.", "The Debye temperature is that of a Debye spectrum with the same mean frequency, and can lie far from the usual one, which rests on the sound waves.", "The dispersion's lines are in the reciprocal axes of the conventional cell, and run from Γ up to the wave that doubles the primitive cell. A point with * is interpolated, which is least sure for the lowest branches, and can make a real mode imaginary. On a superlattice under 10 Å across, a low mode with * can be off by half or more, as one was in our test of HfVGe. Without the LO–TO splitting, its longitudinal modes may be too low at ζ = 0, and any interpolated point is less sure.", "Wavevectors q are in the reciprocal axes of the conventional cell.", "The values leave out spin–orbit coupling.", "The remaining notes are on the crystal's structure and ground state.", "The ground state's two gaps alone don't show whether spin–orbit coupling has inverted the bands.", "Without spin–orbit coupling, a narrow gap in r²SCAN+rVV10 of a compound of Sb, Te, Hg or Tl can be too wide as well as too narrow.", "With spin–orbit coupling a gap in r²SCAN+rVV10 is usually too narrow, unless the bands are inverted, so it needn't be nearer the real one than the gap without."], "caution": "Some of these results are doubtful; see the notes after them.", "values": {"has_imaginary_modes": false, "highest_frequency_cm-1": 174, "optical_frequencies_at_gamma_cm-1": [48, 48, 64, 64, 69, 103, 103, 112, 115, 115, 156, 173], "frequencies_at_zone_boundary_cm-1": {"q = (0, 0, 3/2)": [16, 16, 26, 45, 45, 63, 86, 86, 104, 104, 111, 111, 117, 168, 174], "q = (1/2, 0, 1/2)": [33, 47, 64, 65, 69, 73, 76, 84, 101, 103, 104, 106, 109, 132, 156], "q = (0, 1/2, 1)": [35, 50, 60, 61, 67, 81, 82, 82, 96, 103, 104, 108, 111, 135, 157]}, "dispersion_cm-1": {"(ζ, 0, 0)": {"ζ = 0": [0, 0, 0, 48, 48, 64, 64, 69, 103, 103, 112, 115, 115, 156, 173], "ζ = 3/8*": [34, 49, 51, 59, 70, 82, 83, 93, 97, 98, 100, 105, 116, 133, 151], "ζ = 3/4*": [37, 46, 49, 52, 67, 74, 92, 95, 96, 99, 101, 109, 122, 147, 150], "ζ = 9/8*": [27, 29, 40, 48, 51, 63, 84, 90, 100, 103, 108, 110, 119, 159, 167], "ζ = 3/2": [35, 50, 60, 61, 67, 81, 82, 82, 96, 103, 104, 108, 111, 135, 157]}, "(ζ, ζ, 0)": {"ζ = 0": [0, 0, 0, 48, 48, 64, 64, 69, 103, 103, 112, 115, 115, 156, 173], "ζ = 1/6*": [36, 43, 54, 60, 67, 77, 90, 90, 94, 98, 99, 113, 119, 139, 141], "ζ = 1/4*": [43, 46, 65, 69, 72, 84, 89, 94, 94, 97, 100, 109, 114, 133, 134], "ζ = 1/3*": [48, 49, 65, 66, 82, 89, 90, 94, 95, 98, 101, 111, 112, 128, 128], "ζ = 1/2": [35, 50, 60, 61, 67, 81, 82, 82, 96, 103, 104, 108, 111, 135, 157]}, "(0, 0, ζ)": {"ζ = 0": [0, 0, 0, 48, 48, 64, 64, 69, 103, 103, 112, 115, 115, 156, 173], "ζ = 3/8*": [7, 7, 9, 47, 47, 67, 67, 68, 103, 103, 113, 114, 114, 157, 173], "ζ = 3/4*": [12, 12, 18, 46, 46, 66, 74, 74, 103, 103, 114, 114, 115, 161, 174], "ζ = 9/8*": [15, 15, 24, 45, 45, 64, 82, 82, 104, 104, 112, 112, 116, 166, 174], "ζ = 3/2": [16, 16, 26, 45, 45, 63, 86, 86, 104, 104, 111, 111, 117, 168, 174]}}, "density_of_states": {"bin_width_cm-1": 10, "percent_of_modes": [0, 0, 1, 5, 8, 8, 10, 7, 8, 18, 15, 6, 3, 5, 4, 3, 1, 0]}, "mean_frequency_cm-1": 89, "mean_frequency_by_element_cm-1": {"Sb": 88, "Te": 89}, "debye_temperature_of_the_mean_frequency_K": 170, "widest_gap_cm-1": 0, "zero_point_energy_meV_per_atom": 16.5, "vibrational_free_energy_meV_per_atom": {"50 K": 15, "100 K": 6, "200 K": -26, "298 K": -71, "600 K": -252, "1000 K": -552}, "vibrational_entropy_J_per_K_mol_atoms": {"50 K": 9.6, "100 K": 22.5, "200 K": 38.5, "298 K": 48.2, "600 K": 65.5, "1000 K": 78.2}, "isochoric_heat_capacity_J_per_K_mol_atoms": {"50 K": 15.0, "100 K": 21.6, "200 K": 24.0, "298 K": 24.5, "600 K": 24.8, "1000 K": 24.9}, "isochoric_specific_heat_at_298_K_J_per_g_K": 0.196, "mean_on_site_force_constant_N_per_m": {"Sb": 65, "Te": 66}, "rms_displacement_along_one_axis_at_298_K_Å": {"Sb": 0.125, "Te": 0.108}, "rms_displacement_along_one_axis_at_0_K_Å": {"Sb": 0.044, "Te": 0.041}, "rms_displacement_by_axis_at_298_K_Å": {"Sb": {"c": 0.148, "perpendicular to c": 0.111}, "Te": {"c": 0.119, "perpendicular to c": 0.102}}}, "measured": ["The measured heat capacity is about 25 J/(K·mol of atoms), near 300 K, by relaxation calorimetry (Dutta et al., arXiv:1207.0073, 2012).", "The measured highest Raman-active phonon that isn't an LO mode is 165 cm⁻¹, at room temperature, by Raman spectroscopy, on a single crystal (Sultana et al., arXiv:1804.02131, 2018).", "A measured heat capacity is at constant pressure, and so tends to lie above one at constant volume. It also includes any share of the spins and of the conduction electrons.", "A measured frequency includes anharmonicity, which a harmonic one leaves out, and a mode that the measurement doesn't see can lie higher.", "Measured: Debye temperature 160 K.", "Measured: Debye temperature 160 K (approximate value).", "Measured: heat capacity 128.8 J/(mol K) (298 K).", "Measured: heat capacity 120 J/(mol K), or 25 J/(K·mol of atoms).", "Measured: heat capacity 128.7 J/(mol K) (298.15 K).", "Measured: highest zone-centre phonon 165 cm⁻¹ (rhombohedral, Raman spectroscopy).", "Measured: highest zone-centre phonon 165.3 cm⁻¹ (rhombohedral layered tetradymite type, single crystal, 300 K, Raman spectroscopy).", "Measured: standard entropy 246.4 J/(mol K) (rhombohedral, 298 K).", "Measured: standard entropy 56 cal/(mol K) (298 K).", "Measured: standard entropy 234 J/(mol K) (trigonal)."], "structure": {"cell": {"a": 4.284, "c": 31}, "sites": [["Sb", "6c", 0, 0, 0.3971], ["Te", "3a", 0, 0, 0], ["Te", "6c", 0, 0, 0.2148]], "relaxed_in": "r²SCAN+rVV10", "starting_structure": "a measured one from the Crystallography Open Database"}, "ground_state": {"method": "r²SCAN+rVV10", "program": "dft", "energy_above_hull_meV_per_atom": 0, "magnetic_order": "none"}, "notes_on_the_results": {"notes": ["The zone's boundary is listed only where a wave doubles the cell. The softest mode there has 51% of its kinetic energy on Sb and 49% on Te, and moves the atoms mostly perpendicular to c. Sb moves furthest.", "The spectrum has no gap wider than 6 cm⁻¹.", "The displacements are rough, since they rest on long waves that slide layers, chains or molecules past one another.", "The remaining notes are on the crystal's structure and ground state.", "Learned potentials relaxed some other structures of this formula and put them higher, and DFT didn't calculate them, so one may still be lower."]}, "run_times": {"this_property": ["r²SCAN+rVV10 single point (5 atoms, 784 k-points): 26 s on 4 vCPUs (Intel Xeon).", "r²SCAN+rVV10 single point, 25 runs: from 32 s (5 atoms, 1,600 k-points) to 5.5 min (10 atoms, 800 k-points) on 16 vCPUs (Intel Xeon), summing to 66 min.", "phonopy, phonon spectrum and thermal properties from given force constants (5 atoms): 1 s on 4 vCPUs (AMD EPYC).", "phonopy, phonon density of states from given force constants (5 atoms): 1 s on 4 vCPUs (AMD EPYC).", "phonopy, phonon dispersion from given force constants (5 atoms): 1 s on 4 vCPUs (AMD EPYC).", "Together these used 18 vCPU-hours."]}}